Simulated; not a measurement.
{"formula": "CsKNi(CN)4", "space_group": "C2/c", "property": "electronic permittivity and Born charges", "method": {"name": "HSE06 perturbation theory, with the ions held, on the structure from r²SCAN", "program": "dft", "known_error": "In our tests of HSE06 on 19 crystals without moments, the electronic permittivity was typically 2% from the measured one, and at worst 35% too low."}, "notes": ["The indices and the reflectance, at normal incidence, hold well below the gap and above the vibrations, and the polarisability is by Clausius and Mossotti's relation. A single permittivity is a mean over directions, and the single index and the reflectance follow from the mean electronic permittivity. The principal indices are listed lowest first, and the birefringence is their spread.", "Tensors have x along a and y in the plane of a and b, and a Born tensor is that of the atom at its site's listed position, with a row for each direction of the field. An element's sites are numbered in the structure's order.", "The structure's stability wasn't tested in HSE06.", "The remaining notes are on the crystal's structure and ground state.", "The gap in r²SCAN is typically 20 to 30% too narrow, by our tests."], "structure": {"cell": {"a": 10.089, "b": 13.838, "c": 7.355, "beta": 123.52}, "sites": [["Cs", "4e", 0, 0.126, 0.25], ["K", "4e", 0, 0.4879, 0.25], ["Ni", "4c", 0.25, 0.25, 0], ["C", "8f", 0.1609, 0.305, 0.7302], ["C", "8f", 0.2299, 0.1318, 0.8731], ["N", "8f", 0.1067, 0.3393, 0.5584], ["N", "8f", 0.2213, 0.0583, 0.7898]], "relaxed_in": "r²SCAN", "starting_structure": "a calculated one from the Open Quantum Materials Database"}, "values": {"electronic_permittivity": 2.47, "refractive_index": 1.57, "principal_refractive_indices": [1.456, 1.62, 1.632], "birefringence": 0.176, "reflectance_below_the_gap": 0.049, "electronic_polarisability_Å3_per_formula_unit": 16.8, "electronic_permittivity_tensor": [[2.13, 0, -0.08], [0, 2.62, 0], [-0.08, 0, 2.65]], "born_charges_e": [{"site": "Cs", "mean": 1.3, "tensor": [[1.32, 0, 0.01], [0, 1.28, 0], [-0.01, 0, 1.3]]}, {"site": "K", "mean": 1.25, "tensor": [[1.17, 0, 0.02], [0, 1.4, 0], [-0.03, 0, 1.19]]}, {"site": "Ni", "mean": -0.17, "tensor": [[0.45, 0.05, 0.17], [0.02, -0.52, 0.04], [0.21, 0.04, -0.45]]}, {"site": "C1", "mean": 0.29, "tensor": [[-0.12, -0.03, -0.1], [0, 0.33, -0.21], [-0.13, -0.19, 0.66]]}, {"site": "C2", "mean": 0.32, "tensor": [[-0.02, -0.12, -0.09], [-0.11, 0.65, 0.19], [-0.1, 0.17, 0.32]]}, {"site": "N1", "mean": -0.89, "tensor": [[-0.66, -0.04, 0.05], [-0.06, -0.81, 0.25], [0.1, 0.29, -1.2]]}, {"site": "N2", "mean": -0.9, "tensor": [[-0.67, 0.1, 0.03], [0.12, -1.24, -0.23], [0.05, -0.27, -0.8]]}]}, "ground_state": {"method": "r²SCAN", "program": "dft", "energy_above_hull_meV_per_atom": 63, "magnetic_order": "none"}, "notes_on_the_results": {"notes": ["The remaining notes are on the crystal's structure and ground state.", "The crystal's relaxation began in space group P-1 with 22 atoms in the primitive cell, and ended within 0.03 Å of the higher symmetry of space group C2/c."]}, "run_times": {"this_property": ["HSE06 single point (22 atoms, 8 k-points): 20 s on 16 vCPUs (Intel Xeon).", "HSE06 DFPT permittivity and Born charges with their ground state (22 atoms, 8 k-points, further k-points of its own for the field's response): 6.5 min on 16 vCPUs (Intel Xeon).", "Together these used 1.8 vCPU-hours."]}}